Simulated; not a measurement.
{"formula": "ZrGa6Al", "space_group": "Cmmm", "property": "plasma frequency and Fermi velocity", "method": {"name": "r²SCAN", "program": "The DFT code and BoltzTraP2 26.3.1", "known_error": "In our tests on 28 metals, its plasma frequencies missed the measured ones by 13% in the median and were mostly too high, most of all in the magnets Fe and FeSn, at 1.7 and 2.6 times the measured."}, "notes": ["BoltzTraP2 interpolated the bands from 1630 irreducible k-points. The sums over the Fermi surface are at 300 K, without spin–orbit coupling. The plasma frequency is Drude's, unscreened. All electrons are taken to have one mean free path λ, which isn't calculated. Correlations that make electrons heavier are left out."], "values": {"plasma_frequency_eV": 6.05, "rms_fermi_velocity_1e5_m_per_s": 8.68, "resistivity_times_mean_free_path_1e-16_ohm_m2": 12.7, "lowest_plasma_frequency_eV": 5.14, "highest_plasma_frequency_eV": 6.7, "resistivity_times_mean_free_path_along_best_axis_1e-16_ohm_m2": 10.4, "resistivity_times_mean_free_path_along_worst_axis_1e-16_ohm_m2": 15.6}, "structure": {"cell": {"a": 5.941, "b": 9.49, "c": 4.991}, "sites": [["Zr", "2a", 0, 0, 0], ["Ga", "4e", 0.25, 0.25, 0], ["Ga", "4h", 0.29, 0, 0.5], ["Ga", "4j", 0, 0.2062, 0.5], ["Al", "2b", 0.5, 0, 0]], "relaxed_in": "r²SCAN", "starting_structure": "a calculated one from the Alexandria database"}, "ground_state": {"method": "r²SCAN", "program": "dft", "energy_above_hull_meV_per_atom": 146, "magnetic_order": "none"}, "notes_on_the_results": {"notes": ["The plasma frequency is 6.70 eV along b, 6.18 along a and 5.14 along c, with a root mean square of 6.05. On their own k-mesh, these sums have 0.33 states per eV and atom at the Fermi level.", "The resistivity times λ is 10.4 × 10⁻¹⁶ Ω m² along b, 13.2 along a and 15.6 along c, with a harmonic mean of 12.7."]}, "run_times": {"this_property": ["r²SCAN single point with band energies (8 atoms, 360 k-points, bands at 92 k-points): 8 s on 4 vCPUs (AMD EPYC).", "r²SCAN single point with band energies, 6 runs (8 atoms, 360 k-points): from 10 s (bands at 320 k-points) to 24 s (bands at 1,630 k-points) on 16 vCPUs (Intel Xeon), summing to 87 s.", "BoltzTraP2, band interpolation and Boltzmann transport, 4 runs (8 atoms, 6 bands): from 12 s (92 irreducible k-points) to 25 s (1,630 irreducible k-points) on 4 vCPUs (AMD EPYC), summing to 64 s.", "Together these used 28 vCPU-minutes."]}}